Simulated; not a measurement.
{"material": "AlN/GaN on AlN(0001)", "family": "junctions of wurtzite nitrides and oxides", "design": {"substrate": "AlN", "face": "0001", "first": "AlN", "second": "GaN"}, "junction": "AlN/GaN on AlN(0001)", "substrate": "AlN", "face": "0001", "method": "VASP. Each layer is strained to the substrate's lattice and relaxed in r²SCAN+rVV10. Its band edges are HSE06's, plus the shift that spin–orbit coupling gives the valence edge in r²SCAN. A superlattice of the two, relaxed in r²SCAN, lines them up. An alloy's conduction edge is the centre of its lowest unfolded valley.", "check_against_measurements": {"summary": "Against ten measured wurtzite junctions, all with GaN or ZnO as one side, changes in the barrier for holes were worse than predicting none. That comes from ScAlN on GaN, which missed a second-hand value (Jin et al., 2020, as quoted by Lonergan et al., 2026) by 0.79 eV. Our DFT code gives the same barrier within 0.01, and the cause is unchecked. Scandium was left out of these rules after that was seen. The other nine missed by 0.07 on average, where their measured barriers average only 0.11 and none is over 0.25, so they miss the bar too. Of four barriers for electrons, two came out at about half the measured value, and one at over twice it. Larger barriers are unchecked, and the gaps weren't scored.", "properties": {"barrier for electrons": {"bar": "missed, with only four measured junctions against the six needed, which were 0.18 eV off on barriers that average 0.33", "least_change_taken_as_resolved": "0.35 eV"}, "barrier for holes": {"bar": "missed, with an error in a change of 0.25 eV, or 0.09 without one junction with scandium, where predicting no change has 0.17 and the bar is half of that", "least_change_taken_as_resolved": "0.35 eV"}}, "failed": {"barrier for holes, counting one junction with scandium, which was then left out of the family": "an error in a change of 0.25 eV, against a bar of 0.09 and 0.17 for predicting no change"}}, "limits": "The atoms are at rest and the interfaces abrupt. Each layer is taken as coherent and uniform, whether or not it could be grown so. This method's gaps are mostly too small, by up to about 0.3 eV in cubic III–V compounds, 0.5 in cubic II–VI ones and 0.9 in ZnO, so it can close a narrow gap that is really open. On this polar face the layers' polarisation gives them fields. The barriers are the steps at the interfaces, without those.", "definition": "A barrier is the step in energy that a carrier meets in passing from the first layer into the second, as the mean of the superlattice's two interfaces. For electrons it is the second layer's conduction edge less the first's, and for holes the first layer's valence edge less the second's.", "barriers_eV": {"HSE06": {"electrons": -1.416, "holes": -0.895}, "HSE06 with spin–orbit coupling": {"electrons": -1.416, "holes": -0.896}}, "alignment_as_calculated": "of type I, with both carriers in the second layer", "fields_along_0001_in_the_superlattices_layers_MV_per_cm": [5.9, -5.3], "first_layer": {"material": "AlN", "cell": "four atoms", "unstrained_a_by_Vegards_law_A": 3.102, "mean_strain_in_plane_percent": 0.0, "strain_along_growth_axis_percent": 0.0, "mean_tensile_stress_in_plane_GPa": 0.0, "mean_bond_lengths_A": {"Al–N": 1.888}, "band_gap_eV": {"HSE06": 5.637, "HSE06 with spin–orbit coupling": 5.636}, "HSE06_valleys_above_conduction_edge_eV": {"Γ": [-0.0], "U": [0.67, 0.67, 0.67], "K": [0.71], "M": [1.55, 1.55, 1.55]}, "r2SCAN_splitting_of_top_two_valence_bands_eV": 0.223, "structure_before_relaxing": {"cell_A": [[3.102, 0.0, 0.0], [-1.551, 2.686, 0.0], [0.0, 0.0, 4.97]], "symbols": ["Al", "N", "Al", "N"], "positions_A": [[-0.0, 1.791, 1.242], [-0.0, 1.791, 3.106], [1.551, 0.895, 3.728], [1.551, 0.895, 0.621]]}, "structure_after_relaxing": {"cell_A": [[3.102, 0.0, 0.0], [-1.551, 2.686, 0.0], [0.0, 0.0, 4.97]], "symbols": ["Al", "N", "Al", "N"], "positions_A": [[0.0, 1.791, 1.226], [-0.0, 1.791, 3.123], [1.551, 0.895, 3.711], [1.551, 0.895, 0.638]]}}, "second_layer": {"material": "GaN", "cell": "four atoms", "unstrained_a_by_Vegards_law_A": 3.182, "mean_strain_in_plane_percent": -2.51, "strain_along_growth_axis_percent": 1.23, "mean_tensile_stress_in_plane_GPa": -12.4, "mean_bond_lengths_A": {"Ga–N": 1.922}, "band_gap_eV": {"HSE06": 3.326, "HSE06 with spin–orbit coupling": 3.325}, "HSE06_valleys_above_conduction_edge_eV": {"Γ": [0.0], "U": [1.97, 1.97, 1.97], "K": [2.61], "M": [3.36, 3.36, 3.36]}, "r2SCAN_splitting_of_top_two_valence_bands_eV": 0.005, "structure_before_relaxing": {"cell_A": [[3.102, 0.0, 0.0], [-1.551, 2.686, 0.0], [0.0, 0.0, 5.261]], "symbols": ["Ga", "N", "Ga", "N"], "positions_A": [[-0.0, 1.791, 1.315], [-0.0, 1.791, 3.288], [1.551, 0.895, 3.946], [1.551, 0.895, 0.658]]}, "structure_after_relaxing": {"cell_A": [[3.102, 0.0, 0.0], [-1.551, 2.686, 0.0], [0.0, 0.0, 5.245]], "symbols": ["Ga", "N", "Ga", "N"], "positions_A": [[0.0, 1.791, 1.324], [-0.0, 1.791, 3.265], [1.551, 0.895, 3.947], [1.551, 0.895, 0.643]]}}, "superlattice_before_relaxing": {"cell_A": [[3.102, 0.0, 0.0], [-1.551, 2.686, 0.0], [0.0, 0.0, 30.645]], "symbols": ["Al", "N", "Al", "N", "Al", "N", "Al", "N", "Al", "N", "Al", "N", "Ga", "N", "Ga", "N", "Ga", "N", "Ga", "N", "Ga", "N", "Ga", "N"], "positions_A": [[-0.0, 1.791, 1.226], [-0.0, 1.791, 3.123], [1.551, 0.895, 3.711], [1.551, 0.895, 0.638], [-0.0, 1.791, 6.196], [-0.0, 1.791, 8.093], [1.551, 0.895, 8.681], [1.551, 0.895, 5.608], [-0.0, 1.791, 11.166], [-0.0, 1.791, 13.063], [1.551, 0.895, 13.651], [1.551, 0.895, 10.578], [0.0, 1.791, 16.235], [-0.0, 1.791, 18.175], [1.551, 0.895, 18.857], [1.551, 0.895, 15.553], [0.0, 1.791, 21.48], [-0.0, 1.791, 23.42], [1.551, 0.895, 24.102], [1.551, 0.895, 20.798], [0.0, 1.791, 26.724], [-0.0, 1.791, 28.665], [1.551, 0.895, 29.347], [1.551, 0.895, 26.043]]}, "superlattice_after_relaxing": {"cell_A": [[3.102, 0.0, 0.0], [-1.551, 2.686, 0.0], [0.0, 0.0, 30.645]], "symbols": ["Al", "N", "Al", "N", "Al", "N", "Al", "N", "Al", "N", "Al", "N", "Ga", "N", "Ga", "N", "Ga", "N", "Ga", "N", "Ga", "N", "Ga", "N"], "positions_A": [[-0.0, 1.791, 1.235], [0.0, 1.791, 3.122], [1.551, 0.896, 3.723], [1.551, 0.896, 0.645], [0.0, 1.791, 6.21], [0.0, 1.791, 8.096], [1.551, 0.895, 8.696], [1.551, 0.896, 5.609], [0.0, 1.791, 11.181], [0.0, 1.791, 13.066], [1.551, 0.895, 13.663], [1.551, 0.895, 10.581], [0.0, 1.791, 16.229], [-0.0, 1.791, 18.179], [1.551, 0.895, 18.849], [1.551, 0.895, 15.547], [-0.0, 1.791, 21.468], [-0.0, 1.791, 23.418], [1.551, 0.895, 24.086], [1.551, 0.895, 20.799], [0.0, 1.791, 26.706], [-0.0, 1.791, 28.657], [1.551, 0.895, 29.331], [1.551, 0.895, 26.037]]}, "run_times": ["r²SCAN+rVV10 relaxation of a strained layer in VASP, 2 runs (4 atoms): 96 to 98 s each on 16 vCPUs (AMD EPYC, Intel Xeon).", "r²SCAN and HSE06 levels of a strained layer in VASP, 2 runs (4 atoms): 66 to 417 s each on 16 vCPUs (AMD EPYC).", "r²SCAN levels of a strained layer, without and with spin–orbit coupling, in VASP, 2 runs (4 atoms): 37 to 74 s each on 16 vCPUs (AMD EPYC, Intel Xeon).", "r²SCAN relaxation of the superlattice in VASP (24 atoms): 396 s on 16 vCPUs (AMD EPYC)."]}